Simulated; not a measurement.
{"formula": "Ba5Zr2N6", "space_group": "C2/c", "property": "electric field gradients and quadrupole couplings", "method": {"name": "r²SCAN", "program": "dft", "known_error": "In our tests on 74 crystals, 83 quadrupole couplings of various elements lay typically 10% from the measured ones, and within 25% four times in five, though small ones can be far off."}, "notes": ["The gradients are for atoms at rest. Vzz is the tensor's principal value of largest size. A coupling is the size of eQVzz/h, for the isotope's tabulated quadrupole moment Q (Stone, IAEA, INDC(NDS)-0833, 2021). A site's number counts its element's sites in the structure's order.", "The remaining notes are on the crystal's structure and ground state.", "The gap in r²SCAN is typically 20 to 30% too narrow, by our tests."], "caution": "Some of these results are doubtful; see the notes after them.", "values": {"sites": {"Ba1": {"Vzz_1e21_V_per_m2": 10.4, "asymmetry": 0.94, "isotope": "137Ba", "quadrupole_coupling_size_MHz": 59.6, "highest_NQR_line_MHz": 33.9}, "Ba2": {"Vzz_1e21_V_per_m2": 9.06, "asymmetry": 0.32, "isotope": "137Ba", "quadrupole_coupling_size_MHz": 51.7, "highest_NQR_line_MHz": 26.3}, "Ba3": {"Vzz_1e21_V_per_m2": 17.2, "asymmetry": 0.36, "isotope": "137Ba", "quadrupole_coupling_size_MHz": 98.0, "highest_NQR_line_MHz": 50.0}, "Zr": {"Vzz_1e21_V_per_m2": 13.5, "asymmetry": 0.73, "isotope": "91Zr", "quadrupole_coupling_size_MHz": 57.4, "highest_NQR_line_MHz": 15.9}, "N1": {"Vzz_1e21_V_per_m2": -4.13, "asymmetry": 0.5, "Vzz_axis": "towards a neighbouring Zr", "isotope": "14N", "quadrupole_coupling_size_MHz": 2.04, "highest_NQR_line_MHz": 1.79}, "N2": {"Vzz_1e21_V_per_m2": -3.37, "asymmetry": 0.63, "Vzz_axis": "towards a neighbouring Zr", "isotope": "14N", "quadrupole_coupling_size_MHz": 1.67, "highest_NQR_line_MHz": 1.51}, "N3": {"Vzz_1e21_V_per_m2": 1.54, "asymmetry": 0.59, "Vzz_axis": "at 77° to its shortest bond (to Zr)", "isotope": "14N", "quadrupole_coupling_size_MHz": 0.761, "highest_NQR_line_MHz": 0.682}}}, "structure": {"cell": {"a": 11.22, "b": 7.397, "c": 14.909, "beta": 96.22}, "sites": [["Ba", "4e", 0, 0.0927, 0.25], ["Ba", "8f", 0.038, 0.2282, 0.9786], ["Ba", "8f", 0.1543, 0.4501, 0.7052], ["Zr", "8f", 0.2237, 0.3762, 0.4224], ["N", "8f", 0.0585, 0.4842, 0.3793], ["N", "8f", 0.1439, 0.0974, 0.6623], ["N", "8f", 0.199, 0.0968, 0.4429]], "relaxed_in": "r²SCAN", "starting_structure": "a calculated one from the Materials Project"}, "ground_state": {"method": "r²SCAN", "program": "dft", "energy_above_hull_meV_per_atom": 91, "magnetic_order": "none"}, "notes_on_the_results": {"notes": ["By Löwdin's projections, N1's p orbital along the axis of Vzz holds 1.45 electrons, and the two across it 1.37 each on average; N2's p orbital along the axis of Vzz holds 1.43 electrons, and the two across it 1.37 each on average; N3's p orbital along the axis of Vzz holds 1.39 electrons, and the two across it 1.40 each on average. These counts move charge from anions to cations, so they compare only between sites with like neighbours, and to about 0.03 electron. In our tests an imbalance of under 0.2 electron followed the gradient poorly.", "Where the asymmetry is near 1, Vzz's sign and axis say little.", "The remaining notes are on the crystal's structure and ground state.", "Another structure of this formula, one built by analogy with a form of Ba₅Ti₂N₆, in space group P-1, lies 83 meV per atom below the crystal."]}, "run_times": {"this_property": ["r²SCAN single point with electric field gradients (26 atoms, 75 k-points): 13 s on 16 vCPUs (Intel Xeon).", "r²SCAN single point (26 atoms, 75 k-points): 22 s on 16 vCPUs (Intel Xeon).", "Together these used 9.3 vCPU-minutes."]}}